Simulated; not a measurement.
{"formula": "LuCr4Am3O12", "space_group": "Pm", "property": "refractive index and optical absorption", "method": {"name": "r²SCAN+U by independent particles, moved to HSE06's gap, without excitons, local fields, phonons or spin–orbit coupling", "program": "dft", "known_error": "We have no test on magnets, and in our tests on 54 other crystals with direct gaps over 1.2 eV, it missed the refractive index measured below the gap by 3% on average."}, "notes": ["Spin–orbit coupling, which is left out, splits a partly filled f shell, and may change the gap and this spectrum markedly.", "r²SCAN puts lutetium's filled 4f level too high, so it may form the valence top here or mix into it, where a real crystal's doesn't.", "HSE06 can hold up moments and open a false gap in a compound that is really a metal, as many with one d electron or a mixed valence are.", "The onsets share the error of HSE06's gap. We have no test on such magnets, and in our tests on four magnetic dioxides of actinides HSE06 missed the measured gap by 0.3 eV on average.", "The remaining notes are on the crystal's structure and ground state.", "Nearly all the compounds of Am from which the hull is built are copies of like elements' compounds, so a missing competing phase is likelier than usual.", "A partly filled 5f shell has several states in r²SCAN, and a calculation can end in one that is up to 0.1 eV per atom above the lowest, with another gap and another ranking of the magnetic orders. In our tests against measurement, r²SCAN bound trivalent americium too weakly, by about 0.8 eV for each Am atom, and tetravalent by 0.4. So it can make americium divalent where it really isn't.", "The ground state's moments on americium are the spins alone, without the orbital moments that spin–orbit coupling brings. In trivalent americium, the usual kind, the orbital moment cancels the spin, so americium may really have no moment.", "r²SCAN puts the filled 5f levels of americium too high and the empty ones too low, so the real gap may be much wider than r²SCAN's, as it was by 1.5 to 2 eV in our tests of three dioxides.", "With spin–orbit coupling a gap in r²SCAN+U is usually too narrow, so it needn't be nearer the real one than the gap without.", "r²SCAN+U can choose the wrong magnetic order, or give one to a crystal that really has none."], "caution": "Some of these results are doubtful; see the notes after them.", "structure": {"cell": {"a": 5.338, "b": 7.666, "c": 5.51, "beta": 90}, "sites": [["Lu", "1a", 0.0108, 0, 0.004], ["Cr", "2c", 0.022, 0.2474, 0.5656], ["Cr", "2c", 0.5197, 0.246, 0.0681], ["Am", "1a", 0.5294, 0, 0.5172], ["Am", "1b", 0.0289, 0.5, 0.1104], ["Am", "1b", 0.5141, 0.5, 0.6136], ["O", "1a", 0.1031, 0, 0.6085], ["O", "1a", 0.4129, 0, 0.0868], ["O", "1b", 0.6008, 0.5, 0.0513], ["O", "1b", 0.9415, 0.5, 0.5415], ["O", "2c", 0.2166, 0.2887, 0.8692], ["O", "2c", 0.3311, 0.2868, 0.374], ["O", "2c", 0.7218, 0.2064, 0.7704], ["O", "2c", 0.8338, 0.1961, 0.257]], "relaxed_in": "r²SCAN+U (U = 1 eV on Cr)", "starting_structure": "a guess, made by putting other elements into another crystal's structure, with its cell estimated from like compounds, by learned potentials and a fit to DFT's volumes"}, "values": {"refractive_index_at_long_wavelengths": 2.19, "electronic_permittivity": 4.82, "refractive_index_at_589_nm": 2.26, "refractive_index_at_589_nm_by_polarisation": {"nearly perpendicular to the ab plane": 2.22, "at 3° from a": 2.27, "along b": 2.29}, "birefringence_at_long_wavelengths": 0.04, "birefringence_at_589_nm": 0.067, "abbe_number": 19, "onset_of_direct_absorption_at_1_per_μm_eV": 3.14, "onset_above_band_gap_eV": 0.1, "onset_of_direct_absorption_at_10_per_μm_eV": 3.21, "direct_absorption_at_589_nm_per_μm": 0, "efficiency_of_an_ideal_solar_cell_0.5_μm_thick_by_direct_absorption_percent": 3.0}, "ground_state": {"method": "r²SCAN+U", "program": "dft", "energy_above_hull_meV_per_atom": 13, "magnetic_order": "antiferromagnetic", "kind_of_order_is_decided_in_this_method": false}, "notes_on_the_results": {"notes": ["Every transition is moved up by 2.55 eV, which makes the least direct gap 3.12 eV, as in HSE06. The band gap in HSE06 is 3.04 eV, and without phonons nothing is absorbed between the two.", "The transition across r²SCAN+U's least direct gap is forbidden or nearly so: its Kane energy 2|p|²/m is under 0.01 eV. No transition at that point up to 3.0 eV higher has a mean Kane energy of 1 eV. But absorption is strong just above that gap, so the transition across the least direct gap doesn't describe the edge.", "Some polarisation reaches 1 per μm at 3.12 eV, and at 3.25 eV all of them do, a spread of 0.13 eV. The first polarisation lies along b and the last at 33° from c, 90° apart.", "Up to 10 eV, the mean ε₂, smoothed by 0.1 eV, has a peak of 2.1 at 3.4 eV.", "Sunlight (AM1.5G) offers 1.7 mA/cm² above the band gap of 3.04 eV, of which a film 500 nm thick on a mirror, with no reflection at its front, absorbs 1.2 by direct transitions. With only the radiative loss of a perfect absorber with that gap, a film's efficiency would be 3.0%. That is as uncertain as the absorption near the edge.", "The shift exceeds the gap that it corrects, so the strength of the absorption near the edge is uncertain. Where that absorption is strong, the index is uncertain too, even at long wavelengths. In a magnet one shift for all transitions is crude, and those within an ion's own shell, which colour many such crystals, are missing. With Am, spin–orbit coupling could lower the edge by anything from almost nothing to about 1.2 eV, and no value from this spectrum is corrected for that. If p, d or f levels of Am form a band edge, spin–orbit coupling mixes them, which can brighten a weak or forbidden transition, though not one that parity forbids, and can shrink the spread between polarisations. r²SCAN+U misplaces the f levels of Am, so the transitions from or to them are unreliable.", "The remaining notes are on the crystal's structure and ground state.", "The magnetic order is undecided, since the lowest states are too close to rank with confidence.", "The ground state's band edges weren't searched for again with spin–orbit coupling, so its gap with that may be too wide."]}, "run_times": {"this_property": ["HSE06 single point with band energies, 2 runs (40 atoms, 16 k-points, bands at 4 k-points, spin-polarised): 10 to 14 min each on 32 vCPUs.", "PBEsol+U single point, 2 runs (40 atoms, 6 k-points, spin-polarised): 41 to 58 s each on 4 vCPUs (AMD EPYC).", "PBEsol+U search for the lowest filling of the orbitals (40 atoms, 6 k-points, spin-polarised, light settings): 5.3 min on 16 vCPUs (Intel Xeon).", "r²SCAN+U single point with independent-particle optics, 2 runs (40 atoms, 96 k-points, spin-polarised): 8.2 min (1 k-point for the optics, 171 empty bands) and 62 min (226 empty bands, k·p interpolation between the k-points) on 16 vCPUs (Intel Xeon).", "Together these used 33 vCPU-hours."]}}